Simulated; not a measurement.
{"formula": "C17H11AuClN5Pt", "space_group": "Cmc2_1", "property": "Mössbauer parameters", "of": {"nucleus": "197Au"}, "method": {"name": "r²SCAN+rVV10", "program": "dft", "known_error": "Those of linear gold(I) were 11 to 38% too small, and those of square-planar gold(III) up to 1.9 mm/s off, most of all where the measured one is near zero."}, "notes": ["Spin–orbit coupling is left out, which can move the gradients at and beside Pt and Au. In our tests it moved some heavy elements' by next to nothing, and Bi's in Bi₂Se₃ by over half.", "The line was fitted to shifts from −1.47 to +2.45 mm/s, so one outside that range may be further off.", "The remaining notes are on the crystal's structure and ground state.", "With spin–orbit coupling a gap in r²SCAN+rVV10 is usually too narrow, so it needn't be nearer the real one than the gap without."], "caution": "The crystal's structure or ground state is in some doubt; see the notes after the results.", "values": {"sites": {"Au": {"isomer_shift_mm_per_s": null, "quadrupole_splitting_mm_per_s": -6.62, "Vzz_1e21_V_per_m2": -62.0, "asymmetry": 0.19, "Vzz_axis": "towards a neighbouring N"}}}, "structure": {"cell": {"a": 6.308, "b": 13.207, "c": 19.86}, "sites": [["Pt", "4a", 0, 0.1423, 0.0012], ["Au", "4a", 0, 0.2971, 0.4756], ["C", "4a", 0, 0.003, 0.6197], ["C", "4a", 0, 0.0262, 0.6879], ["C", "4a", 0, 0.0517, 0.2347], ["C", "4a", 0, 0.1512, 0.212], ["C", "4a", 0, 0.1703, 0.1435], ["C", "4a", 0, 0.2082, 0.8549], ["C", "4a", 0, 0.2674, 0.6314], ["C", "4a", 0, 0.2719, 0.1146], ["C", "4a", 0, 0.28, 0.8039], ["C", "4a", 0, 0.3349, 0.9369], ["C", "4a", 0, 0.3507, 0.3227], ["C", "4a", 0, 0.3557, 0.009], ["C", "4a", 0, 0.3637, 0.1485], ["C", "4a", 0, 0.3818, 0.8208], ["C", "4a", 0, 0.4096, 0.8882], ["C", "4a", 0, 0.4494, 0.0408], ["C", "4a", 0, 0.4524, 0.1107], ["N", "4a", 0, 0.0926, 0.0976], ["N", "4a", 0, 0.2345, 0.9197], ["N", "4a", 0, 0.2734, 0.5727], ["N", "4a", 0, 0.2713, 0.0469], ["N", "4a", 0, 0.3258, 0.3792], ["H", "4a", 0, 0.0363, 0.2884], ["H", "4a", 0, 0.0613, 0.5813], ["H", "4a", 0, 0.1053, 0.7022], ["H", "4a", 0, 0.1277, 0.8452], ["H", "4a", 0, 0.2141, 0.2471], ["H", "4a", 0, 0.2569, 0.7515], ["H", "4a", 0, 0.3658, 0.2032], ["H", "4a", 0, 0.4399, 0.7823], ["H", "4a", 0, 0.4884, 0.9026], ["H", "4a", 0, 0.4745, 0.6357], ["H", "4a", 0, 0.4813, 0.5115], ["Cl", "4a", 0, 0.0125, 0.447]], "relaxed_in": "r²SCAN+rVV10", "starting_structure": "a measured one from the Crystallography Open Database"}, "ground_state": {"method": "r²SCAN+rVV10", "program": "dft", "energy_above_hull_meV_per_atom": 295, "magnetic_order": "none"}, "notes_on_the_results": {"notes": ["The parameters are for atoms at rest. Velocities are for the γ ray of 77.3 keV. The splitting has the sign of eQVzz, for the ground level's tabulated quadrupole moment Q of +547 mb (Stone, IAEA, INDC(NDS)-0833, 2021).", "At Au the isomer shift comes out as +2.53 mm/s.", "By Löwdin's projections in the DFT code, Au's d orbitals hold 9.49 electrons, and dxy + dx²−y² − (dxz + dyz)/2 − dz² is +0.42, with z along the axis of Vzz. These counts move charge from anions to cations, so they compare only between sites with like neighbours, and to about 0.03 electron. A positive imbalance makes Vzz more positive, but uneven p orbitals, which aren't counted, often outweigh it.", "The isomer shift is against a source in Pt, from the density at the nucleus by a straight line that is fitted to the measured shifts of 12 sites. It misses those by nearly a fifth of their range, so the shift isn't given as a value.", "The remaining notes are on the crystal's structure and ground state.", "The ground state's band edges weren't searched for again with spin–orbit coupling, so its gap with that may be too wide.", "In our tests on crystals of molecules, so narrow a gap in r²SCAN+rVV10 was typically 25 to 40% narrower than HSE06's."]}, "run_times": {"this_property": ["r²SCAN+rVV10 single point with electric field gradients (72 atoms, 48 k-points): 3.0 min on 4 vCPUs (Intel Xeon).", "r²SCAN+rVV10 single point (72 atoms, 48 k-points): 58 s on 16 vCPUs (AMD EPYC).", "Together these used 27 vCPU-minutes."]}}